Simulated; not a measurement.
{"formula": "CeN", "space_group": "Fm-3m", "property": "surface energy and work function", "of": {"face": "(1 1 1)", "termination": "half a plane of N, with Ce at 1.47 Å beneath it as cut"}, "method": {"name": "r²SCAN on a slab", "program": "dft", "known_error": "In our r²SCAN tests on four faces of Fe and Ni, work functions were 0.25 to 1.0 eV too low, and Fe's mean surface energy matched measurement; other magnets' are untested."}, "notes": ["The slab was started in the crystal's magnetic order, and no other was tried at the face.", "Its f electrons can settle in other orbitals than the crystal's, which isn't checked directly. In our tests that moved a metal's surface energy by about 0.1 J/m², and made an oxide's far too high.", "The surface stress is rough: in our test on one face of a metal, it went from 0.8 to 1.9 N/m with the mesh and the thickness.", "The moments are sizes, for each element's outermost atoms, however deep those lie. Each is within a sphere whose radius is about 0.4 of its atom's shortest bond, so a change in that bond at the face changes the value by that alone.", "The cut leaves half of one plane on each side, and a face that ends in a whole plane can have very different values.", "The cut breaks 26.8 Ce–Ce (3.59 Å) and 26.8 Ce–N (2.54 Å) bonds per nm², for the two new faces together.", "The slab is bare and stoichiometric. A learned potential (PET-OMat) chose its cut and starting positions, from which r²SCAN relaxed it. A reconstruction may have been missed, and no other thickness was tried.", "The remaining notes are on the crystal's structure and ground state.", "r²SCAN leaves the 4f electron of trivalent Ce at the Fermi level, which can make an insulator a metal. A partly filled 4f shell has several states in r²SCAN, and a calculation can end in one that is up to 0.1 eV per atom above the lowest.", "r²SCAN can give a metal moments that are too large, or that the real one lacks, and can choose the wrong order."], "caution": "Some of these results are doubtful; see the notes after them.", "values": {"surface_energy_J_per_m2": 1.7, "work_function_eV": 3.46, "tensile_surface_stress_averaged_over_directions_N_per_m": -1.1, "outer_atoms_move_out_from_slab_middle_A": {"N": -0.65}, "moment_within_spheres_of_topmost_atoms_μB": {"Ce": {"least": 0.34, "greatest": 0.71}}, "their_moment_within_spheres_in_the_crystal_μB": {"Ce": 0.6}}, "structure": {"cell": {"a": 5.08}, "sites": [["Ce", "4a", 0, 0, 0], ["N", "4b", 0.5, 0.5, 0.5]], "relaxed_in": "r²SCAN", "starting_structure": "a measured one from the Crystallography Open Database", "slab": {"atoms": 20, "thickness_A": 14.7, "surface_cell": {"a": 3.59, "b": 6.22, "gamma": 90.0}}}, "ground_state": {"method": "r²SCAN", "program": "dft", "energy_above_hull_meV_per_atom": 0, "magnetic_order": "ferromagnetic", "kind_of_order_is_decided_in_this_method": false}, "notes_on_the_results": {"notes": ["Those differ slightly, which adds to the error of any difference between the runs, and can by itself fail a check.", "Another cut of this face gives 1.87 J/m², as the mean of its two sides.", "Another cut of this face gives 1.65 J/m².", "The remaining notes are on the crystal's structure and ground state.", "The magnetic order is undecided, since the lowest states are too close to rank with confidence."]}, "run_times": {"this_property": ["The learned potential PET-OMat, first guess at the structure, which DFT may not use (2 atoms): 11 s on 4 vCPUs (AMD EPYC).", "The learned potential PET-OMat, screening and relaxations of candidate slabs, 3 runs (at most 96 atoms): from 17 s (1 face) to 34 s (7 faces) on 16 vCPUs (AMD EPYC), summing to 68 s.", "r²SCAN relaxation in a fixed cell (12 atoms, 121 k-points, spin-polarised, cell with vacuum, 4 steps): 34 s on 4 vCPUs (Intel Xeon 6975P-C).", "r²SCAN relaxation in a fixed cell, 5 runs (spin-polarised, cell with vacuum): from 42 s (10 atoms, 121 k-points, 5 steps) to 3.2 min (28 atoms, 48 k-points, 6 steps) on 16 vCPUs (Intel Xeon), summing to 10 min.", "r²SCAN single point (12 atoms, 256 k-points, spin-polarised, cell with vacuum): 6.2 min on 4 vCPUs (Intel Xeon Platinum 8488C).", "r²SCAN single point, 4 runs (spin-polarised): from 53 s (2 atoms, 6,656 k-points) to 3.7 min (4 atoms, 3,256 k-points) on 4 vCPUs (Intel Xeon), summing to 8.6 min.", "r²SCAN single point, 6 runs (spin-polarised): from 40 s (10 atoms, 256 k-points, cell with vacuum) to 5.3 min (20 atoms, 144 k-points, cell with vacuum) on 16 vCPUs (Intel Xeon), summing to 13 min.", "Together these used 7.4 vCPU-hours.", "These runs were for 6 cuts of its faces together."]}}